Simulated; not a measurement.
{"title": "First ligand exchange, on hydroxylated monoclinic ZrO₂(001), with 7.5 bridging OH per nm²: SiMe₃(NMe₂) binds at O–H and loses NMe₂ as HNMe₂", "sort": "first ligand exchange", "process": "Steps of this sort occur in an inhibitor's adsorption for area-selective deposition. These molecules and this surface are one of many combinations that were calculated for comparison, and need not be a working process.", "equation": "O–H* + SiMe₃(NMe₂) → O–SiMe₃* + HNMe₂", "notation": "A star marks what is bound to the surface. Me is methyl and NMe₂ is dimethylamido.", "surface": "hydroxylated monoclinic ZrO₂(001), with 7.5 bridging OH per nm²", "molecules": ["SiMe₃(NMe₂), (dimethylamino)trimethylsilane (DMATMS)", "HNMe₂, dimethylamine"], "series": [{"series": "on several surfaces: SiMe₃(NMe₂) binds at X–H and loses NMe₂ as HNMe₂", "what_changes": "the surface", "here": "hydroxylated monoclinic ZrO₂(001), with 7.5 bridging OH per nm²"}], "method": {"slab": "The slab was cut from the bulk crystal, with 4 trilayers, of which the lowest is held. Water was split on it, at places that were sought with the learned potential PET-MAD and ranked in r²SCAN+rVV10. Its back has the same ending, which is held too. The cell has r²SCAN+rVV10's own lattice constants. For this record DFT relaxed all but the 36 held atoms of the slab's 120 (Zr₃₂H₁₆O₇₂), in a periodic cell of 10.26 by 10.46 Å at 90° (1.07 nm²) that is 30 Å high.", "dft": "Plane-wave PAW DFT in our DFT code, with a cutoff of 540 eV (around which the plane waves fade out), the Γ point alone, Gaussian smearing of 0.01 eV and a dipole correction. Each gas is one molecule in a box, at the same cutoff. Structures were converged on r²SCAN+rVV10's own forces, to 0.03 eV/Å unless a doubt says otherwise, by our optimiser, in which a learned potential only chooses the next point. Each energy is then a single point with a search for lower electronic states, magnetic ones included. The values in HSE06-D3(BJ), rev-vdW-DF2, RPBE and ωB97M-V are such single points on r²SCAN+rVV10's structures, and not those methods' own minima or saddles. RPBE has no dispersion term, so can put a state that dispersion binds, as it does a large adsorbed molecule, far too high.", "search": "Paths were searched with the potential PET-MAD (PET-MAD-S 1.6, learned from r²SCAN without spin), with D3(BJ) added. From 9 choices of reacting atoms it relaxed 213 poses with the bonds half made, tried to climb from 34 of them to saddles, and drove the bonds from 20 other starts, and found 16 paths, repeats included. The choices were of these sorts: at an OH bonded to two Zr, with that group's own hydrogen; at an OH bonded to two Zr, with the proton of a neighbour, an OH bonded to two Zr; at an O atom bonded to two Zr, with the proton of a neighbour, an OH bonded to two Zr. A second learned potential made 154 further searches for saddles and relaxed 200 poses of the adsorbed gas. 6 of the lowest paths were then tried in DFT. The record gives one that runs downhill from the gas if there is one, and otherwise the lowest, preferring those without side reactions. Each saddle has a negative curvature in DFT, and was followed down on both sides. A lower path, or another reaction altogether, may exist. Any barrier between the gas and the path's start wasn't searched for in DFT.", "zero_point_terms": "They are harmonic, from the vibrations of 11 atoms at and around the reacting bonds, with all the others held. Each is for r²SCAN+rVV10's own states, and needn't suit a method whose value is between others. None is given for a value whose free molecule isn't wholly among those atoms. ", "warnings": "The optimiser's points go through the program's interface for dynamics, which can warn of a trajectory's energy whenever the search jumps to an unrelated structure. A real change of electronic state at a given structure shows against its single point, and is then listed as a doubt."}, "known_errors": ["This sort of step missed our check against measurements. Against 4 measured apparent activation energies, of silanes with silica's OH and of water with Al–CH₃, with zero-point terms added, r²SCAN+rVV10 was off by 0.27 eV on average (31% of their mean size), and too low in 2. On the same structures the error was 0.26 eV (30%) in HSE06-D3(BJ), 0.28 eV (33%) in rev-vdW-DF2, 0.48 eV (56%) in RPBE. Of 5 differences over 0.3 eV between those cases, r²SCAN+rVV10 had the right sign in 3, and was off by 0.45 eV (55%) on average. One reference was measured in supercritical CO₂, and one is our slope through two measured rates. No barrier of a metal precursor, or on a nitride, was checked. As a rough test of energies, one molecule's ligand exchanges in r²SCAN+rVV10 released this share of a whole cycle's measured heat, which includes the film's condensation: 72% for Al₂O₃.", "In 97 random steps of this kind, searched with one potential, a second search with twice the tries found a path more than 0.1 eV lower, or one with no barrier, in 16, where barriers averaged 0.9 eV. Three slower ones hadn't ended, and neither search can find a mechanism that wasn't among its routes.", "On our structures, mostly of non-metals, VASP's single points repeated 133 of r²SCAN+rVV10's barriers to 0.008 eV on average (1% of their mean size), and 159 reaction energies to 0.012 eV (1%). A finer k-mesh moved such values by under 0.01 eV on average (under 1%), and by 0.17 eV at most.", "Energies are electronic ones, extrapolated to no smearing, with no zero-point, thermal or entropy terms and no spin–orbit coupling. They hold for this slab and coverage, and the slab's size wasn't varied for this case."], "reacting_bonds": {"site_and_mechanism": "at an OH bonded to two Zr, with that group's own hydrogen", "bonds_to_form": ["H117–N135", "Si121–O114"], "bonds_to_break": ["O114–H117"], "bonds_free_to_break_or_stay": ["Si121–N135"]}, "outcome": "One saddle was found on the path.", "values": [{"quantity": "barrier", "definition": "The energy of the saddle less that of the adsorbed complex. The path itself starts 0.12 eV above the latter, and no barrier between those two was calculated.", "eV": {"r²SCAN+rVV10": 0.68, "HSE06-D3(BJ)": 0.75, "rev-vdW-DF2": 0.72, "RPBE": 1.26, "ωB97M-V": 0.68}, "agreement": "The slab's 4 methods with dispersion span 0.07 eV, or 10% of r²SCAN+rVV10's value.", "zero_point_term_to_add_eV": {"r²SCAN+rVV10": 0.02}}, {"quantity": "saddle's energy from the gas", "definition": "The energy of the saddle less that of the reactants apart. It's negative where the saddle lies below the gas's level.", "eV": {"r²SCAN+rVV10": -0.27, "HSE06-D3(BJ)": -0.31, "rev-vdW-DF2": -0.13, "RPBE": 1.53, "ωB97M-V": -0.26}, "agreement": "The slab's 4 methods with dispersion agree on the sign, and span 0.18 eV, or 67% of r²SCAN+rVV10's value. RPBE, without dispersion, has the opposite sign to r²SCAN+rVV10."}, {"quantity": "reverse barrier", "definition": "The energy of the saddle less that of the path's end.", "eV": {"r²SCAN+rVV10": 1.21, "HSE06-D3(BJ)": 1.33, "rev-vdW-DF2": 1.18, "RPBE": 1.66, "ωB97M-V": 1.28}, "agreement": "The slab's 4 methods with dispersion span 0.15 eV, or 12% of r²SCAN+rVV10's value.", "zero_point_term_to_add_eV": {"r²SCAN+rVV10": -0.02}}, {"quantity": "largest rise", "definition": "Each method's own largest rise from one state to a later one, between the reactants and the products, among the states that it calculated. In r²SCAN+rVV10 it's from the adsorbed complex to the saddle.", "eV": {"r²SCAN+rVV10": 0.68, "HSE06-D3(BJ)": 0.75, "rev-vdW-DF2": 0.72, "RPBE": 1.53, "ωB97M-V": 0.68}, "agreement": "The slab's 4 methods with dispersion span 0.07 eV, or 10% of r²SCAN+rVV10's value.", "zero_point_term_to_add_eV": {"r²SCAN+rVV10": 0.02}}, {"quantity": "adsorption energy", "definition": "The energy of the adsorbed complex less that of the reactants apart. It's negative where the gas binds, before it reacts. Only places near the reacting sites were searched.", "eV": {"r²SCAN+rVV10": -0.95, "HSE06-D3(BJ)": -1.06, "rev-vdW-DF2": -0.85, "RPBE": 0.27, "ωB97M-V": -0.94}, "agreement": "The slab's 4 methods with dispersion agree on the sign, and span 0.21 eV, or 22% of r²SCAN+rVV10's value. RPBE, without dispersion, has the opposite sign to r²SCAN+rVV10."}, {"quantity": "reaction energy", "definition": "The energy of the products apart less that of the reactants apart. It's negative where the step releases energy. The surface after was relaxed from this path's end, and may not be in its lowest form.", "eV": {"r²SCAN+rVV10": -1.06, "HSE06-D3(BJ)": -1.18, "rev-vdW-DF2": -0.94, "RPBE": -0.33, "ωB97M-V": -1.1}, "agreement": "The slab's 4 methods with dispersion agree on the sign, and span 0.24 eV, or 23% of r²SCAN+rVV10's value. RPBE, without dispersion, has the same sign as r²SCAN+rVV10."}, {"quantity": "reaction energy before anything leaves", "definition": "The energy of the path's end less that of the reactants apart.", "eV": {"r²SCAN+rVV10": -1.49, "HSE06-D3(BJ)": -1.64, "rev-vdW-DF2": -1.31, "RPBE": -0.13, "ωB97M-V": -1.54}, "agreement": "The slab's 4 methods with dispersion agree on the sign, and span 0.33 eV, or 22% of r²SCAN+rVV10's value. RPBE, without dispersion, has the same sign as r²SCAN+rVV10."}, {"quantity": "desorption energy of what leaves", "definition": "The energy of the products apart less that of the path's end. It includes the surface's relaxation afterwards, and no barrier to it was searched for.", "eV": {"r²SCAN+rVV10": 0.43, "HSE06-D3(BJ)": 0.46, "rev-vdW-DF2": 0.37, "RPBE": -0.2, "ωB97M-V": 0.44}, "agreement": "The slab's 4 methods with dispersion agree on the sign, and span 0.09 eV, or 21% of r²SCAN+rVV10's value. RPBE, without dispersion, has the opposite sign to r²SCAN+rVV10."}], "notes": ["Where two minima follow each other on the path, the saddle between them wasn't located. They can differ in conformation or in bonding.", "A separate search over sites and conformers found no product of this equation alone that lies more than 0.05 eV below this path's.", "No rate is given, since the barrier or the vibrations that were calculated don't support one."], "states": {"about": "All of these are r²SCAN+rVV10's, unless a key names another method. An atom's number is its place in the cell, and a bonded neighbour is any atom within about 1.3 times the sum of the covalent radii, which at a saddle can be a mere contact. Energies count from the surface before the step, with any arriving gas far away. An imaginary wavenumber is from DFT's curvature along a direction that the optimiser's model gave, so its size is a lower limit. Stiff vibrations are the harmonic ones above 1300 cm⁻¹, of the atoms around the reacting bonds alone. A slab's gap and edges are those of the whole thin slab at its k-points, surface states and underside included, so they aren't the material's own. Where a molecule has no bound empty level, its LUMO is a state of its box. The dipole is the whole cell's, and is positive where its positive end is on top.", "in_order": [{"state": "the surface before the step", "is": "a minimum", "lengths_Å": {"O114–H117": 0.96}, "stiff_vibrations_per_cm": [3841], "bonded_neighbours_Å": {"O114": "H117 0.96, Zr97 2.16, Zr94 2.22", "H117": "O114 0.96"}, "bader_charges_e": {"O114": -1.28, "H117": 0.6}, "gap_eV": {"r²SCAN+rVV10": 4.4, "HSE06-D3(BJ)": 5.53}, "band_edges_from_the_vacuum_eV": {"r²SCAN+rVV10": {"highest_filled": -7.09, "lowest_empty": -2.69}, "HSE06-D3(BJ)": {"highest_filled": -7.85, "lowest_empty": -2.32}}, "dipole_e_Å": -0.02}, {"state": "the arriving gas", "is": "a molecule of SiC₅H₁₅N", "lengths_Å": {"Si121–N135": 1.73}, "bonded_neighbours_Å": {"Si121": "N135 1.73, C126 1.87, C122 1.87, C130 1.88", "N135": "C136 1.45, C134 1.45, Si121 1.73"}, "bader_charges_e": {"Si121": 3.02, "N135": -1.51}, "homo_lumo_gap_eV": {"r²SCAN+rVV10": 4.76, "HSE06-D3(BJ)": 5.13}}, {"state": "the adsorbed complex", "is": "a minimum off the path, the lowest that was found with the gas whole, which may lie at another site", "energy_eV": -0.95, "lengths_Å": {"Si121–N135": 1.76, "N135–H117": 1.69, "H133–Zr98": 2.72}, "stiff_vibrations_per_cm": [2913], "bonded_neighbours_Å": {"Zr98": "O108 1.97, O91 2.07, O85 2.08, O113 2.17, O101 2.19, O82 2.22", "H117": "O114 1.00", "Si121": "N135 1.76, C122 1.86, C130 1.87, C126 1.87", "H133": "C130 1.10", "N135": "C136 1.46, C134 1.46, Si121 1.76"}, "bader_charges_e": {"Zr98": 2.65, "H117": 0.62, "Si121": 3.0, "H133": -0.01, "N135": -1.48, "sum over the atoms from the gas": 0.08}, "gap_eV": {"r²SCAN+rVV10": 3.59, "HSE06-D3(BJ)": 4.61}, "dipole_e_Å": 0.39}, {"state": "the path's start", "is": "a minimum", "energy_eV": -0.84, "lengths_Å": {"H117–N135": 1.75, "Si121–O114": 3.71, "O114–H117": 1.0, "Si121–N135": 1.77}}, {"state": "intermediate 1", "is": "a minimum", "energy_eV": -0.91, "lengths_Å": {"H117–N135": 1.69, "Si121–O114": 3.52, "O114–H117": 1.01, "Si121–N135": 1.77}}, {"state": "the saddle", "is": "a saddle", "energy_eV": -0.27, "lengths_Å": {"H117–N135": 1.05, "Si121–O114": 2.11, "O114–H117": 2.13, "Si121–N135": 1.9}, "angles_deg": {"O114–H117–N135": 101, "Si121–N135–H117": 105, "H117–O114–Si121": 69, "N135–Si121–O114": 79}, "imaginary_wavenumber_per_cm": 90, "stiff_vibrations_per_cm": [1381, 1534, 2888], "bonded_neighbours_Å": {"O114": "Zr97 2.07, Zr94 2.18, Si121 2.11", "H117": "N135 1.05", "Si121": "C130 1.87, C126 1.90, C122 1.94, N135 1.90, O114 2.11", "N135": "H117 1.05, C134 1.48, C136 1.48, Si121 1.90"}, "bader_charges_e": {"O114": -1.37, "H117": 0.51, "Si121": 2.99, "N135": -1.33}, "gap_eV": {"r²SCAN+rVV10": 3.89, "HSE06-D3(BJ)": 4.85}, "dipole_e_Å": 0.33, "other_bonds_since_the_reactants": "Zr97–H128 formed"}, {"state": "intermediate 2", "is": "a minimum", "energy_eV": -0.29, "lengths_Å": {"H117–N135": 1.04, "Si121–O114": 1.9, "O114–H117": 2.16, "Si121–N135": 1.94}, "other_bonds_since_the_reactants": "Zr97–H128 formed"}, {"state": "the path's end", "is": "a minimum", "energy_eV": -1.49, "lengths_Å": {"H117–N135": 1.01, "Si121–O114": 1.67, "O114–H117": 4.54, "Si121–N135": 4.45}, "stiff_vibrations_per_cm": [1503, 3497], "bonded_neighbours_Å": {"O114": "Si121 1.67, Zr97 2.16, Zr94 2.20", "H117": "N135 1.01", "Si121": "O114 1.67, C130 1.86, C122 1.87, C126 1.87", "N135": "H117 1.01, C136 1.45, C134 1.45"}, "bader_charges_e": {"O114": -1.53, "H117": 0.37, "Si121": 3.05, "N135": -1.04}, "gap_eV": {"r²SCAN+rVV10": 2.57, "HSE06-D3(BJ)": 3.64}, "dipole_e_Å": -0.03}, {"state": "the surface after the step", "is": "a minimum", "lengths_Å": {"Si121–O114": 1.66}, "bonded_neighbours_Å": {"O114": "Si121 1.66, Zr97 2.16, Zr94 2.21", "Si121": "O114 1.66, C130 1.87, C122 1.87, C126 1.87"}, "bader_charges_e": {"O114": -1.53, "Si121": 3.05}, "gap_eV": {"r²SCAN+rVV10": 4.29, "HSE06-D3(BJ)": 5.36}, "band_edges_from_the_vacuum_eV": {"r²SCAN+rVV10": {"highest_filled": -6.83, "lowest_empty": -2.54}, "HSE06-D3(BJ)": {"highest_filled": -7.54, "lowest_empty": -2.18}}, "dipole_e_Å": 0.07}, {"state": "the leaving gas", "is": "a molecule of C₂H₇N", "lengths_Å": {"H117–N135": 1.01}, "stiff_vibrations_per_cm": [1477, 3517], "bonded_neighbours_Å": {"H117": "N135 1.01", "N135": "H117 1.01, C134 1.45, C136 1.45"}, "bader_charges_e": {"H117": 0.34, "N135": -1.03}, "homo_lumo_gap_eV": {"r²SCAN+rVV10": 5.15, "HSE06-D3(BJ)": 5.61}}]}, "structures": {"about": "Positions in Å of the reacting groups and the atoms that hold them, with the vacuum along +z. The slab is periodic in its plane, so two bonded atoms may be printed a cell apart. The minima and saddles are r²SCAN+rVV10's.", "the path's start": "Zr94 1.73 2.78 15.61; Zr97 3.81 5.43 15.85; O114 3.01 3.84 17.00; H117 3.33 3.43 17.86; Si121 4.45 4.04 20.41; C122 4.32 3.60 22.22; H123 4.79 2.64 22.44; H124 4.83 4.35 22.84; H125 3.29 3.55 22.56; C126 6.25 4.23 19.96; H127 6.83 3.36 20.29; H128 6.66 5.11 20.45; H129 6.42 4.34 18.88; C130 3.49 5.61 20.10; H131 3.38 5.84 19.04; H132 3.99 6.45 20.58; H133 2.48 5.56 20.52; C134 4.59 1.57 19.22; N135 3.75 2.75 19.42; C136 2.40 2.35 19.85; H137 5.52 1.84 18.71; H138 4.04 0.84 18.63; H139 4.86 1.07 20.17; H140 1.77 3.24 19.98; H141 2.41 1.80 20.80; H142 1.95 1.71 19.09", "the saddle": "Zr94 1.76 2.84 15.64; Zr97 3.76 5.42 15.91; O114 2.94 3.94 17.11; H117 3.10 2.05 18.07; Si121 3.15 4.17 19.20; C122 3.51 4.11 21.10; H123 4.54 3.84 21.37; H124 3.34 5.11 21.50; H125 2.84 3.45 21.66; C126 4.50 5.47 18.91; H127 4.45 6.16 19.75; H128 4.48 6.13 18.03; H129 5.49 5.00 18.94; C130 1.32 4.58 19.30; H131 1.14 5.54 18.81; H132 0.99 4.66 20.34; H133 0.70 3.85 18.79; C134 4.99 2.09 18.82; N135 3.54 2.32 18.98; C136 2.96 1.38 19.97; H137 5.36 2.74 18.03; H138 5.18 1.04 18.57; H139 5.51 2.32 19.75; H140 1.92 1.65 20.15; H141 3.51 1.43 20.90; H142 3.01 0.38 19.55", "the path's end": "Zr94 1.72 2.78 15.61; Zr97 3.81 5.44 15.85; O114 3.03 3.81 17.04; H117 1.92 -0.22 18.81; Si121 3.31 3.52 18.66; C122 4.44 2.06 18.92; H123 5.30 2.06 18.24; H124 4.86 2.08 19.93; H125 3.90 1.11 18.83; C126 4.14 5.05 19.35; H127 4.23 4.97 20.44; H128 3.55 5.95 19.15; H129 5.15 5.20 18.96; C130 1.67 3.25 19.50; H131 1.02 4.12 19.39; H132 1.81 3.07 20.57; H133 1.17 2.37 19.09; C134 2.34 -1.62 20.19; N135 1.61 -0.45 19.74; C136 0.18 -0.69 19.72; H137 3.41 -1.43 20.14; H138 2.12 -2.52 19.60; H139 2.09 -1.84 21.23; H140 -0.34 0.17 19.27; H141 -0.20 -0.82 20.73; H142 -0.10 -1.59 19.14"}, "run_times": ["search for the step's paths with the learned potential PET-MAD and D3(BJ) (142 atoms): 10,380 s on 16 vCPUs (AMD EPYC).", "first guesses at the step's saddles with the learned potential PET-MAD and D3(BJ) (142 atoms): 768 s on 16 vCPUs (AMD EPYC).", "searches for saddles and their ends with a learned potential, and not DFT, 3 runs (142 atoms): 11 to 148 s each on one shared H100.", "turning groups about their bonds, with no energies: 3 s on 4 vCPUs (AMD EPYC).", "relaxations with a learned potential, and not DFT, 2 runs (132 to 142 atoms): 24 to 41 s each on one shared H100.", "checks of the proposed structures with the learned potential PET-MAD and D3(BJ), 2 runs (142 atoms): 52 to 313 s each on 8 vCPUs (AMD EPYC, Intel Xeon).", "r²SCAN+rVV10 relaxation in our DFT code, with the learned potential PET-MAD choosing the steps, 9 runs (120 to 142 atoms): 39 to 135 s each on 16 vCPUs (AMD EPYC, Intel Xeon).", "r²SCAN+rVV10 single point in our DFT code, with a search for lower electronic states, 14 runs (120 to 142 atoms): 74 to 209 s each on 16 vCPUs (AMD EPYC, Intel Xeon).", "r²SCAN+rVV10 relaxation of a molecule in our DFT code, with the learned potential PET-MAD choosing the steps, 3 runs (10 to 22 atoms): 21 to 37 s each on 8 vCPUs (AMD EPYC).", "r²SCAN+rVV10 single point of a molecule in our DFT code, with a search for lower electronic states, 3 runs (10 to 22 atoms): 19 to 52 s each on 8 vCPUs (AMD EPYC).", "r²SCAN+rVV10 search for saddles and their ends in our DFT code, with the learned potential PET-MAD choosing the steps, 2 runs (142 atoms): 435 to 3,545 s each on 16 vCPUs (AMD EPYC).", "search for the lowest product with the learned potential PET-MAD and D3(BJ) (142 atoms): 606 s on 16 vCPUs (Intel Xeon).", "rev-vdW-DF2 single point of a molecule in our DFT code, with a search for lower electronic states, 2 runs (10 to 22 atoms): 15 to 30 s each on 8 vCPUs (AMD EPYC).", "RPBE single point of a molecule in our DFT code, with a search for lower electronic states, 2 runs (10 to 22 atoms): 8 to 18 s each on 8 vCPUs (AMD EPYC).", "HSE06-D3(BJ) single point of a molecule in our DFT code, with a search for lower electronic states (22 atoms): 15 s on one H200.", "ωB97M-V single point of a molecule in our DFT code, with a search for lower electronic states (22 atoms): 19 s on one H200.", "HSE06-D3(BJ) single point of a molecule in our DFT code, with a search for lower electronic states (10 atoms): 19 s on 8 vCPUs (AMD EPYC).", "ωB97M-V single point of a molecule in our DFT code, with a search for lower electronic states (10 atoms): 45 s on 8 vCPUs (AMD EPYC).", "rev-vdW-DF2 single point in our DFT code, with a search for lower electronic states (120 atoms): 46 s on 16 vCPUs (AMD EPYC).", "RPBE single point in our DFT code, with a search for lower electronic states (120 atoms): 32 s on 16 vCPUs (AMD EPYC).", "HSE06-D3(BJ) single point in our DFT code, with a search for lower electronic states (120 atoms): 15 s on one H100.", "ωB97M-V single point in our DFT code, with a search for lower electronic states (120 atoms): 39 s on one H200.", "rev-vdW-DF2 single points on 4 structures in our DFT code, with a search for lower electronic states (142 atoms): 376 s on 16 vCPUs (Intel Xeon).", "RPBE single points on 4 structures in our DFT code, with a search for lower electronic states (142 atoms): 166 s on 16 vCPUs (AMD EPYC).", "HSE06-D3(BJ) single points on 4 structures in our DFT code, with a search for lower electronic states (142 atoms): 65 s on one H100.", "ωB97M-V single points on 4 structures in our DFT code, with a search for lower electronic states (142 atoms): 140 s on one H200.", "r²SCAN+rVV10 force constants by finite differences in our DFT code, 5 runs (120 to 142 atoms): 143 to 919 s each on 16 vCPUs (AMD EPYC, Intel Xeon).", "r²SCAN+rVV10 force constants by finite differences in our DFT code, 2 runs (10 to 22 atoms): 69 to 278 s each on 8 vCPUs (AMD EPYC)."]}